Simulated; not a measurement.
{"formula": "Pd2Ag4Au3", "space_group": "C2/m", "property": "optical response and colour of a metal", "method": {"name": "r²SCAN", "program": "dft", "known_error": "In our tests on 21 metals, its reflectance near 633 nm missed the measured one by 4 percentage points in the median, but by 19 to 28 in copper, TiN and AuAl₂, and in an earlier test by 38 in VN."}, "notes": ["The spectrum is that of independent particles, without local fields or spin–orbit coupling. The free electrons' damping isn't calculated, but taken as 0.1 eV. The transitions between bands are smeared by 0.1 eV, and their lifetimes, which would smooth peaks and dips, are left out.", "A reflectance is a flat surface's at normal incidence, and the colour is that of its mirror reflection in daylight. They and ε are means over polarisations. The film is free-standing and has that mean ε, and the sunlight is AM1.5G. The sphere is far smaller than the wavelength, and a value for a range is a mean over photon energy.", "r²SCAN puts the filled d bands of Ag and Au too high, so any transitions from them begin too low, in a true metal by some tenths of an eV.", "The lowest plasmon is taken as the first energy at which ε₁ rises through zero with an ε₂ under 2, or under 5 if that zero is sharp."], "values": {"unscreened_plasma_energy_of_free_electrons_eV": 6.15, "least_unscreened_plasma_energy_over_polarisations_eV": 5.96, "polarisation_of_plasmon_and_onset": "none, as they are those of the mean ε", "lowest_plasmon_eV": null, "interband_onset_eV": null, "reflectance_percent": {"450 nm": 53, "550 nm": 58, "633 nm": 63, "650 nm": 65}, "permittivity_at_633_nm": {"ε1": -8.7, "ε2": 12}, "interband_ε2": {"0.5 eV": 87, "0.75 eV": 30, "1 eV": 22, "1.25 eV": 16, "1.5 eV": 14, "2 eV": 12, "3 eV": 8.4, "5 eV": 4.6}, "plasmonic_quality_−ε1/ε2_at_633_nm": 0.71, "colour_CIELAB": {"L*": 81, "a*": 2, "b*": 5, "C*": 6}, "sunlight_absorbed_by_an_opaque_piece_percent": 30, "daylight_through_a_10_nm_film_percent": 35, "width_of_hyperbolic_range_eV": 0.0, "absorption_of_a_small_sphere_in_water_um2_per_um3": {"400 to 700 nm": 25, "700 to 1350 nm": 4.6}, "mean_interband_ε2_from_800_to_2500_nm": 27}, "structure": {"cell": {"a": 12.274, "b": 4.11, "c": 6.324, "beta": 109.03}, "sites": [["Pd", "4i", 0.3329, 0, 0.0002], ["Ag", "4i", 0.2226, 0, 0.3294], ["Ag", "4i", 0.4449, 0, 0.6692], ["Au", "2a", 0, 0, 0], ["Au", "4i", 0.1135, 0, 0.672]], "relaxed_in": "r²SCAN", "starting_structure": "a calculated one from the Alexandria database"}, "ground_state": {"method": "r²SCAN", "program": "dft", "energy_above_hull_meV_per_atom": 4, "magnetic_order": "none"}, "notes_on_the_results": {"notes": ["The free electrons' plasma energy is 6.15 eV (6.4 at 44° from a, 6.1 at 25° from c and 6.0 along b). The mean ε₁ first rises through zero at 6.51 eV, but with an ε₂ of 3.3 that is too damped to count as a plasmon. With such a loss a zero counts only if its width is under a fifth of its energy, and this one's width is more than that energy. The mean ε has no plasmon up to 24 eV.", "The mean ε₂ of the transitions between bands is already over 1 at 0.3 eV, the lowest energy that is looked at, so no onset is given.", "At 633 nm, depending on the polarisation, the reflectance runs from 60 to 66%, a contrast of 6 points.", "The absorption of a small sphere of it in water has no strong, clear peak between 0.5 and 5 eV, but rises to 89 μm² per μm³ by 5 eV. The sphere's plasmon needs ε₁ near −3.5 and a small ε₂.", "From 6.35 eV to 6.73 eV, ε₁ is negative for one polarisation and positive for another. But to count as hyperbolic it has to be larger in size than ε₂ in both, and no such range is 0.05 eV wide. Within that stretch it comes nearest at 6.50 eV, where ε is −0.06 + 3.3i at 25° from a and 0.06 + 3.3i at 44° from c."]}, "run_times": {"this_property": ["r²SCAN single point with independent-particle optics (9 atoms, 432 k-points, 142 bands, k·p interpolation between the k-points): 3.3 min on 4 vCPUs (AMD EPYC)."]}}